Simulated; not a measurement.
{"formula": "HgGa4Sb4Te", "space_group": "R3m", "property": "dielectric response", "method": {"name": "r²SCAN perturbation theory for the field, and r²SCAN+rVV10 finite displacements for the vibrations, at 0 K", "program": "dft", "known_error": "In our tests against measurements, in r²SCAN, electronic permittivities were typically 5% off (81 crystals)."}, "notes": ["The remaining notes are on the crystal's structure and ground state.", "Without spin–orbit coupling, a narrow gap in r²SCAN+rVV10 of a compound of Sb, Te, Hg or Tl can be too wide as well as too narrow.", "With spin–orbit coupling a gap in r²SCAN+rVV10 is usually too narrow, so it needn't be nearer the real one than the gap without."], "caution": "Some of these results are doubtful; see the notes after them.", "structure": {"cell": {"a": 4.352, "c": 54.059}, "sites": [["Hg", "3a", 0, 0, 0], ["Ga", "3a", 0, 0, 0.196], ["Ga", "3a", 0, 0, 0.3993], ["Ga", "3a", 0, 0, 0.594], ["Ga", "3a", 0, 0, 0.7976], ["Sb", "3a", 0, 0, 0.0502], ["Sb", "3a", 0, 0, 0.245], ["Sb", "3a", 0, 0, 0.4483], ["Sb", "3a", 0, 0, 0.8466], ["Te", "3a", 0, 0, 0.6425]], "relaxed_in": "r²SCAN+rVV10", "starting_structure": "a calculated one, made by putting other elements into a structure from the Materials Project or the Crystallography Open Database and relaxing it with the learned potential PET-OMat"}, "values": {"static_permittivity": null, "electronic_permittivity": null, "ionic_permittivity": null, "refractive_index": null, "principal_refractive_indices": null, "birefringence": null, "reflectance_below_the_gap": null, "electronic_polarisability_Å3_per_formula_unit": null, "static_permittivity_tensor": null, "electronic_permittivity_tensor": null, "born_charges_e": null, "infrared_active_frequencies_cm-1": null, "permittivity_that_each_adds": null, "other_optical_frequencies_cm-1": null, "highest_polar_longitudinal_frequency_cm-1": null}, "ground_state": {"method": "r²SCAN+rVV10", "program": "dft", "energy_above_hull_meV_per_atom": 15, "magnetic_order": "none"}, "notes_on_the_results": {"notes": ["The numbers that follow are only as calculated, and are too unsure to count as results. In r²SCAN+rVV10 the least direct gap is only 0.21 eV, which is too small for us to rely on the response to a field.", "Electronic permittivity ε∞, with the ions held: 15.88 in the plane of a and b and 15.71 along c, with a mean of 15.82. Well below the gap and above the vibrations, the mean gives a refractive index of 3.978, and the birefringence is 0.021, with the lower index for a field along c. The least direct gap is only 0.21 eV in r²SCAN, whose gaps are usually too narrow, so the electronic permittivity and the figures that follow from it may be too large. In our tests r²SCAN's ε∞ was 7% above measurement in GaAs, but 29% in Cu₂O, whose band edge has d states.", "Born charges in e, as means over directions, with their range over an element's sites: Hg +2.51, Ga +1.66 to +2.10, Sb −1.83 to −1.55, Te −2.87.", "Static permittivity, with the ions free and the cell held: 18.7 in the plane of a and b and 17.8 along c, with a mean of 18.4. Of the 2.60 that the ions add to the mean permittivity, 0.66 comes from the vibration at 222 cm⁻¹ (kinetic energy 63% Ga and 37% Sb), 0.61 from that at 112 cm⁻¹ (70% Te and 29% Hg) and 0.61 from that at 19 cm⁻¹ (53% Hg, 19% Sb, 18% Te and 11% Ga). The polar vibrations' mean frequency, weighted by what each adds and taken over inverse squares, is 39 cm⁻¹.", "Optical vibrations at Γ, without the longitudinal shift, run from 19 to 225 cm⁻¹, and number 27. The lowest optical vibration's kinetic energy is 53% Hg, 19% Sb, 18% Te and 11% Ga, and the highest one's 66% Ga and 30% Sb. With the field that a long polar wave brings, the highest frequency in any direction is 229 cm⁻¹.", "The lowest frequency is too near zero to tell whether the crystal would distort, since for such a vibration a real one under 20 cm⁻¹ can't be told from an imaginary one.", "Spin–orbit coupling closes the gap in r²SCAN+rVV10, so these values, which leave it out, may be far off."]}, "run_times": {"this_property": ["r²SCAN+rVV10 finite-difference Γ-point phonons with their ground state (10 atoms, 169 k-points): 2.0 min on 16 vCPUs (AMD EPYC).", "r²SCAN DFPT permittivity and Born charges with their ground state (10 atoms, 169 k-points, 1,352-point k-mesh for the density and further k-points of its own for the field's response): 4.0 min on 16 vCPUs (AMD EPYC).", "Together these used 95 vCPU-minutes."]}}